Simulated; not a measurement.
{"formula": "PdCrO2", "space_group": "R-3m", "property": "electric field gradients and quadrupole couplings", "method": {"name": "r²SCAN+U (U = 1 eV on Cr)", "program": "dft", "known_error": "In our tests on 74 crystals, none a known magnet or with a U, 83 quadrupole couplings lay typically 10% from the measured ones, but small ones can be far off, and in four salts with nearly degenerate d orbitals Fe's Mössbauer splittings were mostly 1.6 to 3 times too large."}, "notes": ["The gradients are for atoms at rest. Vzz is the tensor's principal value of largest size. A coupling is the size of eQVzz/h, for the isotope's tabulated quadrupole moment Q (Stone, IAEA, INDC(NDS)-0833, 2021).", "The gradients are those of the magnetic state, whose order, uneven filling of the orbitals or slight distortion can give a site a gradient or an asymmetry that the structure's symmetry forbids. Where it makes a site's atoms differ, the largest is given. An NQR line leaves out the hyperfine field of that order, which would split it.", "The remaining notes are on the crystal's structure and ground state.", "A non-collinear magnetic order, of which none was calculated, may be lower.", "r²SCAN+U can choose the wrong magnetic order, or give one to a crystal that really has none."], "caution": "Some of these results are doubtful; see the notes after them.", "values": {"sites": {"Pd": {"Vzz_1e21_V_per_m2": null}, "Cr": {"Vzz_1e21_V_per_m2": 1.62, "asymmetry": 0.19, "isotope": "53Cr", "quadrupole_coupling_size_MHz": 5.89, "highest_NQR_line_MHz": 2.96}, "O": {"Vzz_1e21_V_per_m2": 5.02, "asymmetry": 0.03, "Vzz_axis": "along c (towards a neighbouring Pd)", "isotope": "17O", "quadrupole_coupling_size_MHz": 3.11, "highest_NQR_line_MHz": 0.931}}}, "structure": {"cell": {"a": 2.929, "c": 18.145}, "sites": [["Pd", "3a", 0, 0, 0], ["Cr", "3b", 0, 0, 0.5], ["O", "6c", 0, 0, 0.1106]], "relaxed_in": "r²SCAN+U (U = 1 eV on Cr)", "starting_structure": "a calculated one from the Materials Project"}, "ground_state": {"method": "r²SCAN+U", "program": "dft", "energy_above_hull_meV_per_atom": 0, "magnetic_order": "antiferromagnetic"}, "notes_on_the_results": {"notes": ["In 10²¹ V/m², Vzz comes out as +4.01 (asymmetry 0.03) at Pd. That isn't given as a value, since it's what is left of large parts that cancel, on which our codes have disagreed.", "Among the atoms of O, Vzz lies along 2 different directions.", "By Löwdin's projections, O's p orbital along the axis of Vzz holds 1.60 electrons, and the two across it 1.71 each on average. These counts move charge from anions to cations, so they compare only between sites with like neighbours, and to about 0.03 electron. In our tests an imbalance of under 0.2 electron followed the gradient poorly.", "At Cr, a coarser mesh of k-points may change the gradient by up to a quarter, or by 0.04 × 10²¹ V/m² where it is small.", "The remaining notes are on the crystal's structure and ground state.", "In its magnetic order, a distortion strains the crystal by up to 0.4% and shifts atoms by up to 0.02 Å, which is averaged out in the structure that is given.", "The electrons with a U may settle in several states, and this is the lowest that a search found in this cell.", "The crystal comes out as a metal with its U, which suits insulators: a U favours moments, and an order of charges or orbitals that would open a gap can be missed."]}, "run_times": {"this_property": ["r²SCAN+U single point with electric field gradients, 2 runs (16 atoms, spin-polarised): 56 s (490 k-points) and 1.7 min (1,008 k-points) on 16 vCPUs (AMD EPYC).", "r²SCAN+U single point (16 atoms, 1,568 k-points, spin-polarised): 2.7 min on 16 vCPUs (AMD EPYC).", "Together these used 85 vCPU-minutes."]}}